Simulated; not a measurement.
{"formula": "LaNiGa3", "space_group": "I4mm", "property": "phonon-limited electrical resistivity", "method": {"name": "Harmonic phonons and their coupling to the electrons by linear response in r²SCAN, without spin–orbit coupling, and then the Boltzmann equation, whose result our own script scales to the converged plasma energy", "program": "dft", "known_error": "In our tests it gave 0.35 to 1.6 times the measured resistivities of 37 compounds, and typically 0.85 times."}, "notes": ["The mesh of phonons stands for a supercell 12 Å wide. The electrons' smearing of 0.4 eV, with which the phonons were calculated, can hide a weak charge-density wave. For the sums over the Fermi surface, the phonons and their coupling were interpolated onto a much denser mesh.", "The resistivity that is given without an axis is the inverse of the conductivity's mean over directions, the mean free path is a mean too, and the plasma energy a root mean square.", "Spin fluctuations are left out, and if they are strong here they would add to the resistivity.", "In our tests on 20 superconductors, λ in r²SCAN was typically 1.5 times the value inferred from experiment."], "caution": "Some of these results are doubtful; see the notes after them.", "values": {"resistivity_300K_microohm_cm": 23, "resistivity_by_axis_300K_microohm_cm": {"a": 21, "c": 27}, "resistivity_rise_300K_percent_per_K": 0.35, "resistivity_77K_microohm_cm": 4.1, "resistivity_of_8nm_wire_along_best_of_three_axes_300K_microohm_cm": 38, "current_weighted_mean_free_path_300K_nm": 6.4, "drude_lifetime_300K_fs": 9.2, "electronic_thermal_conductivity_by_wiedemann_franz_300K_W_per_m_K": 32, "plasma_energy_eV": 4.8, "plasma_energy_by_axis_eV": {"a": 4.9, "c": 4.6}, "root_mean_square_fermi_speed_1e6_m_per_s": 0.6, "states_of_both_spins_at_fermi_level_per_eV_per_atom": 0.47, "electron_phonon_coupling_lambda": 0.47, "transport_electron_phonon_coupling": 0.46, "phonon_energy_below_which_half_of_the_transport_coupling_lies_meV": 13, "phonon_energy_below_which_half_of_the_resistivity_at_77K_lies_meV": 11}, "structure": {"cell": {"a": 4.279, "c": 10.233}, "sites": [["La", "2a", 0, 0, 0], ["Ni", "2a", 0, 0, 0.3596], ["Ga", "2a", 0, 0, 0.5906], ["Ga", "4b", 0, 0.5, 0.2532]], "relaxed_in": "r²SCAN", "starting_structure": "a calculated one from the Open Quantum Materials Database"}, "ground_state": {"method": "r²SCAN", "program": "dft", "energy_above_hull_meV_per_atom": 0, "magnetic_order": "none"}, "notes_on_the_results": {"notes": ["In μΩ cm, the resistivity is 1207 times the transport coupling, λ_tr, over the square of the plasma energy in eV, times 0.97 for how fully 300 K excites the phonons, and times 0.98 for the rest: the current favours the states that scatter least, and the bands change within kT of the Fermi level. The rise with temperature and the value at 77 K are by Ziman's formula, which at 77 K lay 10 to 80% above the full Boltzmann equation in our tests.", "The wire is a square one along a, the best of three directions at right angles, whose walls scatter every electron diffusely. Wires in other directions may differ: in our two tests on cubic metals, they gave up to 7% more in NiAl, and about twice as much in ReO₃.", "The mean free path isn't scaled to the converged plasma energy, and its convergence with the mesh for the Fermi surface wasn't checked. With an eighth of the points on the mesh for the Fermi surface, the resistivity comes out within 1%, and the wire's differs by 1%. The full mesh's density of states is within 3% of the converged one. The phonons' own mesh wasn't refined. At q = (0.5, 0, 0.5) in the reciprocal axes of the cell that is given, where a distortion would double the primitive cell, the phonons are merely interpolated, so an instability there could be missed."]}, "run_times": {"this_property": ["r²SCAN single point, 2 runs (5 atoms): 4 s (128 k-points) and 9 s (972 k-points) on 4 vCPUs (AMD EPYC).", "r²SCAN relaxation (5 atoms, 400 k-points, 3 steps): 8 s on 4 vCPUs (AMD EPYC).", "r²SCAN DFPT electron–phonon coupling with its ground state, Boltzmann resistivity and Eliashberg equations (5 atoms, 432 k-points, 16-point q-mesh, 8,192-point fine k- and q-mesh): 70 min on 16 vCPUs (Intel Xeon).", "Together these used 19 vCPU-hours."]}}